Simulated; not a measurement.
{"formula": "La6Pd2Al", "space_group": "Immm", "property": "relaxed structure and formation energy", "method": {"name": "r²SCAN", "program": "dft", "known_error": "On alloys and other crystals with few anions or none in our tests, it missed measured formation enthalpies by 0.05 eV per atom and volumes by 1.5% on average. Its competing phases and elements may have used any of our builds. Put on one zero, their energies agreed within 0.13 meV per atom in nine of ten, but about one magnetic run in fifty ended in another state."}, "notes": ["The hull is built from a list of measured and predicted phases of these elements, in the same method. Most of those were relaxed by a learned potential and then loosely by DFT, which in a few left the potential's cell as it was.", "In our tests the cohesive energies of 22 transition metals missed by 0.4 eV per atom on average, and a compound carries its elements' errors in proportion.", "The states at the Fermi level are averaged over about 0.1 eV.", "A label such as La1 counts that element's sites, in the structure's order.", "The formation energy is relative to double hcp La, fcc Pd (ferromagnetic in r²SCAN, unlike the real metal; the moments lower that metal by about 10 meV per Pd atom) and fcc Al.", "Our list of phases has no other structure of this formula, so none was compared."], "values": {"formation_energy_eV_per_atom": -0.469, "energy_above_hull_meV_per_atom": 32, "cohesive_energy_eV_per_atom": 4.4, "band_gap_eV": 0.0, "states_at_fermi_level_per_eV_per_atom": 0.89, "unenhanced_sommerfeld_coefficient_mJ_per_K2_per_mol_of_atoms": 2.1, "density_g_per_cm3": 6.45, "volume_Å3_per_atom": 30.68, "magnetic_order": "none", "dimensions_of_bonding": 3, "is_polar": false, "nearest_neighbours_Å": {"La–Pd": 2.85, "Pd–Al": 3.06, "La–Al": 3.28}, "neighbours": {"La1": "2 Pd at 2.85 and 3.54 Å, 2 Al at 3.28 and 3.39 Å and 9 La at 3.72 to 3.91 Å", "La2": "3 Pd (1 at 2.87 and 2 at 3.37 Å), 1 Al at 3.47 Å and 10 La at 3.49 to 4.08 Å", "La3": "3 Pd (1 at 3.07 and 2 at 3.11 Å), 2 Al at 3.32 and 4.03 Å and 10 La at 3.59 to 4.14 Å", "Pd1": "8 La (2 at 2.85, 2 at 3.07 and 4 at 3.37 Å) and 1 Al at 3.06 Å", "Pd2": "8 La (2 at 2.87, 4 at 3.11 and 2 at 3.54 Å) and 1 Pd at 2.95 Å", "Al1": "12 La (4 at 3.39, 4 at 3.47 and 4 at 4.03 Å) [icosahedron]", "Al2": "2 Pd at 3.06 Å and 8 La (4 at 3.28 and 4 at 3.32 Å)"}, "lowest_mixture_of_other_formulas": [{"formula": "La7Pd3", "space_group": "P6_3mc", "share_of_atoms": 0.741, "formation_energy_eV_per_atom": -0.534, "structure_is_from": "the Materials Project"}, {"formula": "LaAl", "space_group": "Cmcm", "share_of_atoms": 0.185, "formation_energy_eV_per_atom": -0.466, "structure_is_from": "the Materials Project"}, {"formula": "La3Al", "space_group": "P6_3/mmc", "share_of_atoms": 0.074, "formation_energy_eV_per_atom": -0.259, "structure_is_from": "the Materials Project"}], "energy_above_that_mixture_meV_per_atom": 32}, "structure": {"cell": {"a": 9.733, "b": 10.505, "c": 10.802}, "sites": [["La", "8l", 0, 0.314, 0.2434], ["La", "8m", 0.1923, 0, 0.1617], ["La", "8n", 0.2873, 0.3292, 0], ["Pd", "4g", 0, 0.2088, 0], ["Pd", "4i", 0, 0, 0.3634], ["Al", "2b", 0, 0.5, 0.5], ["Al", "2d", 0.5, 0, 0.5]], "relaxed_in": "r²SCAN", "before_relaxation": {"source": "a calculated one from the Alexandria database", "space_group": "Immm", "cell": {"a": 9.762, "b": 10.406, "c": 10.813}, "sites": [["La", "8l", 0, 0.3138, 0.2457], ["La", "8m", 0.194, 0, 0.1618], ["La", "8n", 0.286, 0.3279, 0], ["Pd", "4g", 0, 0.2044, 0], ["Pd", "4i", 0, 0, 0.3644], ["Al", "2b", 0, 0.5, 0.5], ["Al", "2d", 0.5, 0, 0.5]]}}, "notes_on_the_results": {"notes": ["DFT reaches this structure both by itself and after a learned potential has taken the relaxation's first steps. No distortion of lower symmetry was looked for, except any that an order of spins or orbitals brings, so the crystal may be unstable against one.", "No lower state came from starting with parallel or opposed spins."]}, "run_times": {"relaxation_and_ground_state": ["The learned potential PET-MAD, first guess at the structure, which DFT may not use (18 atoms): 14 s on 4 vCPUs (Intel Xeon).", "r²SCAN single point, 3 runs (18 atoms): from 72 s (72 k-points, light settings) to 2.1 min (3×3×3 k-mesh, spin-polarised) on 4 vCPUs (Intel Xeon), summing to 5.2 min.", "r²SCAN single point, 18 runs: from 14 s (18 atoms, 72 k-points, spin-polarised, light settings) to 80 s (36 atoms, 36 k-points, spin-polarised, light settings) on 16 vCPUs, summing to 9.1 min.", "r²SCAN relaxation, 2 runs (18 atoms): 13 s (3×3×3 k-mesh, 4 steps) and 34 s (72 k-points, 9 steps) on 16 vCPUs (AMD EPYC).", "r²SCAN single point with band energies (18 atoms, 96 k-points, bands at 90 k-points): 28 s on 16 vCPUs (AMD EPYC).", "Together these used 3.1 vCPU-hours."]}}